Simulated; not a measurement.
{"formula": "Mo2RhB2", "space_group": "Immm", "property": "optical response and colour of a metal", "method": {"name": "r²SCAN", "program": "dft", "known_error": "In our tests on 21 metals, its reflectance near 633 nm missed the measured one by 4 percentage points in the median, but by 19 to 28 in copper, TiN and AuAl₂, and in an earlier test by 38 in VN."}, "notes": ["The spectrum is that of independent particles, without local fields or spin–orbit coupling. The free electrons' damping isn't calculated, but taken as 0.1 eV. The transitions between bands are smeared by 0.1 eV, and their lifetimes, which would smooth peaks and dips, are left out.", "A reflectance is a flat surface's at normal incidence, and the colour is that of its mirror reflection in daylight. They and ε are means over polarisations. The film is free-standing and has that mean ε, and the sunlight is AM1.5G. The sphere is far smaller than the wavelength, and a value for a range is a mean over photon energy.", "The lowest plasmon is taken as the first energy at which ε₁ rises through zero with an ε₂ under 2, or under 5 if that zero is sharp."], "structure": {"cell": {"a": 3.207, "b": 4.738, "c": 7.311}, "sites": [["Mo", "4i", 0, 0, 0.3054], ["Rh", "2b", 0, 0.5, 0.5], ["B", "4g", 0, 0.3115, 0]], "relaxed_in": "r²SCAN", "starting_structure": "a calculated one from the Alexandria database"}, "values": {"unscreened_plasma_energy_of_free_electrons_eV": 4.33, "least_unscreened_plasma_energy_over_polarisations_eV": 3.53, "polarisation_of_plasmon_and_onset": "along b", "lowest_plasmon_eV": null, "interband_onset_eV": null, "reflectance_percent": {"450 nm": 57, "550 nm": 60, "633 nm": 61, "650 nm": 61}, "permittivity_at_633_nm": {"ε1": 1.4, "ε2": 29}, "interband_ε2": {"0.5 eV": 53, "0.75 eV": 52, "1 eV": 47, "1.25 eV": 38, "1.5 eV": 39, "2 eV": 29, "3 eV": 20, "5 eV": 12}, "colour_CIELAB": {"L*": 82, "a*": -1, "b*": 3, "C*": 4}, "sunlight_absorbed_by_an_opaque_piece_percent": 38, "daylight_through_a_10_nm_film_percent": 15, "width_of_hyperbolic_range_eV": 0.0, "absorption_of_a_small_sphere_in_water_um2_per_um3": {"400 to 700 nm": 11, "700 to 1350 nm": 3.2}, "mean_interband_ε2_from_800_to_2500_nm": 46}, "ground_state": {"method": "r²SCAN", "program": "dft", "energy_above_hull_meV_per_atom": 32, "magnetic_order": "none"}, "notes_on_the_results": {"notes": ["The free electrons' plasma energy is 4.33 eV (4.1 along a, 5.2 along b and 3.5 along c). The plasmon is given for light polarised along b, where the crystal conducts best. That polarisation's ε₁ first rises through zero at 1.24 eV, but with an ε₂ of 42 that is too damped to count as a plasmon. That polarisation has no plasmon up to 24 eV.", "For light polarised along b, the ε₂ of the transitions between bands is already over 1 at 0.3 eV, the lowest energy that is looked at, so no onset is given.", "At 633 nm, by axis, ε is 9.5 + 32i along a, −13 + 27i along b and 7.3 + 30i along c. Depending on the polarisation, it reflects 57% along a, 68% along b and 57% along c, a contrast of 11 points.", "The absorption of a small sphere of it in water has no strong, clear peak between 0.5 and 5 eV, but rises to 44 μm² per μm³ by 5 eV. The sphere's plasmon needs ε₁ near −3.5 and a small ε₂.", "From 1.51 eV to 2.97 eV, ε₁ is negative for one polarisation and positive for another, and that is the widest of several such stretches. But to count as hyperbolic it has to be larger in size than ε₂ in both, and no such range is 0.05 eV wide. Within that stretch it comes nearest at 2.08 eV, where ε is 11 + 32i along a, −9.5 + 24i along b and 6.5 + 32i along c."]}, "run_times": {"this_property": ["r²SCAN single point with independent-particle optics (5 atoms, 1,080 k-points, 60 bands, k·p interpolation between the k-points): 52 s on 4 vCPUs (AMD EPYC)."]}}